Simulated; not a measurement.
{"about": "The threshold displacement energy is the least kinetic energy that one atom of a crystal has to be given for a defect to be left behind. It decides which ions and electrons damage the crystal in plasma etching, ion implantation and electron microscopy, and it depends strongly on the direction of the kick.", "case": "Si, bonded to 4 Si, in Si (diamond structure), kicked in one direction (random direction 20, along [1 0.28 0.54], 26° from pointing at a bonded neighbour)", "series": ["Displacing Si, bonded to 4 Si, in Si (diamond structure), as the kick's direction (indexed in cubic axes) changes", "Displacing an atom A, bonded to 4 A, in crystals A of the diamond structure, with the kick's direction fixed (random direction 20, along [1 0.28 0.54], 26° from pointing at a bonded neighbour), as the crystal changes"], "method": "Born–Oppenheimer molecular dynamics in r²SCAN, in VASP (plane waves to 300 eV, the PAW files Si, one mean-value k-point, no spin, and Gaussian smearing of 0.1 eV), in a cell of 144 atoms at the lattice constants of r²SCAN. One atom of the relaxed crystal is given the kick, and our own velocity Verlet integrator moves the atoms on VASP's forces. Friction on the half of the atoms that lie farthest from the kick stands in for the rest of the crystal. A trajectory ends once every atom is back on a site of its own element, though not necessarily its first one, or once the damage has stopped changing. In this crystal the damage was watched for twice as long as in others, and wasn't relaxed, so it's read from the last, warm frame. Its thresholds may therefore be too low. In a test with a classical potential, 2 of the 18 vacancies that this rule found healed when they were relaxed, and one became a bond defect. In this crystal's own trajectories, some damage healed only after 0.6 to 1.2 ps, but all 16 of the thresholds' pairs that were followed to about 3 ps lasted. The kick is raised in strides of 20%, or more while no atom gets far, and the first stride that leaves damage is halved. Where an atom first went over 1.8 bonds and came back, at under two thirds of the threshold, the kicks 9.5% on either side are tried too.", "limits": "The nuclei are classical and start at rest, with no thermal or zero-point motion, which would blur the threshold. The electrons stay in their lowest state without spin, so excited states and doping play no part. The cell as a whole is neutral, though a vacancy and an interstitial in it can take opposite charges. Damage counts as lasting if it's still there at the end, however small the barrier to its healing, so much of it may not survive at room temperature. A stronger kick doesn't always leave more damage, and a narrow window of damage can be missed between the kicks that were tried, or below them.", "tests_of_the_method": "The cell's size, the friction and the rules for ending a trajectory were tested without DFT, on 180 thresholds in eight classical models of Si, diamond, SiC, GaN, CdTe, quartz and MgO, against longer runs in cells of about 4,000 atoms with no friction, and with the damage relaxed in both. Of the thresholds for any damage, 60% were the same and 86% within 20%, but 8% differed by over a factor of 1.5, and those for a vacancy and an interstitial did about as well. In the same models a search in steps of 9.5% found a lower window of damage in a tenth of the cases, a median 30% lower. The PAW files' errors at short range are from two free atoms' energy in r²SCAN, in VASP at 400 eV, less that with all electrons, in PySCF. Of 24 relaxed vacancy–interstitial pairs that were drawn at random (in Al2O3, AlN, GaAs, Ge, MgO, Si3N4, SiC, SiGe, SiO2), and run for 0.5 ps at about 250 K, 24 lasted. ", "lab_check": "In tetrahedral semiconductors this method passed its check against measurements. It sets r²SCAN's least threshold for a vacancy and an interstitial, over 10 to 16 directions, against one study's least threshold for each atom, as measured by irradiation with electrons: Si in Si, 10.4 against 12.9 eV (−19%, Loferski and Rappaport, Phys. Rev. 111, 432 (1958)); Ge in Ge, 9.52 against 14.5 eV (−34%, Loferski and Rappaport, Phys. Rev. 111, 432 (1958)); C in diamond, 31.1 against 35 eV (−11%, Phys. Rev. B 14, 3690 (1976)); C in SiC (3C), 18 against 21 eV (−14%, Limoge, C. R. Physique 9, 370 (2008)); As in GaAs, 10.4 against 10 eV (+4%, Barry et al., IEEE Trans. Nucl. Sci. 37, 1726 (1990)); P in InP, 10.4 against 8 eV (+30%, Massarani and Bourgoin, Phys. Rev. B 34, 2470 (1986)); Ga in GaN, 23.7 against 19 eV (+25%, IEEE Trans. Nucl. Sci. (2002)). The median error is 19%, against a pass mark of 25%. Of the 13 pairs whose measured values differ by a factor of 1.5 or more, 11 are in the right order, against a mark of 80%, and the error in their log ratios is 32% of those ratios' size, against a mark of 50%. Our rule for an empty site was changed after InP's first results had been seen. That is 7 of the 14 atoms that were planned, and the rest were left out for their cost and their little use in chips. Indium in InP wasn't among them, as its two measurements disagree (3 to 4 eV, and 6.7), but our 10.4 eV is at least 55% over both, and with 6.7 the pairs' order would just miss its mark. Our damage may be among any element and has to last only a picosecond or less, whereas a measurement is put down to one element, and sees only defects that last far longer.", "crystal_in_r²SCAN": {"name": "Si (diamond structure)", "axes_in_which_directions_are_indexed_Å": {"a": [5.44, 0.0, 0.0], "b": [0.0, 5.44, 0.0], "c": [0.0, 0.0, 5.44]}, "volume_per_atom_Å³": 20.12, "masses_Da": {"Si": 28.08}, "shortest_distance_between_the_supercell's_images_Å": 15.9, "the_struck_atom's_bonds_Å": {"Si": [2.36, 2.36, 2.36, 2.36]}, "the_struck_atom's_Bader_charge": 0.0, "mean_Bader_charges": {"Si": 0.0}}, "direction": {"name": "random direction 20, along [1 0.28 0.54], 26° from pointing at a bonded neighbour", "unit_vector": [0.853, 0.239, 0.463], "atoms_near_its_line": [{"element": "Si", "ahead_Å": 0.21, "aside_Å": 2.35}, {"element": "Si", "ahead_Å": 2.12, "aside_Å": 1.04}, {"element": "Si", "ahead_Å": 3.58, "aside_Å": 1.41}]}, "threshold_displacement_energy_in_r²SCAN": {"for_any_lasting_damage": {"eV": 19.7, "between_eV": [18.8, 20.6]}, "for_a_vacancy_and_an_interstitial": {"eV": 19.7, "between_eV": [18.8, 20.6]}, "about": "Each is the middle of the two kicks that it lies between. The second needs an empty site: one that is left over when as many sites as possible are each given an atom of their own, within 0.8 of their shortest bond, or 0.65 for an atom of another element that has a nearer site. Since this crystal's frames are warm, the atom that started on a site also fills it from within a whole bond, if it's on no other site. The second is usually sought up to three times the first, or 153 eV. The first also counts switched bonds and swapped atoms. Either counts damage among any of the crystal's elements, and not only the struck one."}, "kicks_tried_in_r²SCAN": [{"kick_eV": 6.91, "outcome": "no damage: the crystal healed", "farthest_move_of_the_struck_atom_Å": 1.03, "most_kinetic_energy_of_another_atom_eV": 3.0, "fs": 171, "steps": 51, "drift_in_energy_as_percent_of_the_kick": -0.1}, {"kick_eV": 8.29, "outcome": "no damage: the crystal healed", "farthest_move_of_the_struck_atom_Å": 1.21, "most_kinetic_energy_of_another_atom_eV": 3.4, "fs": 238, "steps": 68, "drift_in_energy_as_percent_of_the_kick": -0.2}, {"kick_eV": 9.95, "outcome": "no damage: the crystal healed", "farthest_move_of_the_struck_atom_Å": 1.51, "most_kinetic_energy_of_another_atom_eV": 4.0, "fs": 265, "steps": 77, "drift_in_energy_as_percent_of_the_kick": -0.2}, {"kick_eV": 11.9, "outcome": "no damage: the crystal healed", "farthest_move_of_the_struck_atom_Å": 2.02, "most_kinetic_energy_of_another_atom_eV": 4.8, "fs": 194, "steps": 63, "drift_in_energy_as_percent_of_the_kick": -0.3}, {"kick_eV": 14.3, "outcome": "no damage: the crystal healed", "farthest_move_of_the_struck_atom_Å": 2.43, "most_kinetic_energy_of_another_atom_eV": 5.7, "fs": 205, "steps": 69, "drift_in_energy_as_percent_of_the_kick": -0.4}, {"kick_eV": 17.2, "outcome": "no damage: the crystal healed", "farthest_move_of_the_struck_atom_Å": 2.68, "most_kinetic_energy_of_another_atom_eV": 6.7, "fs": 323, "steps": 103, "drift_in_energy_as_percent_of_the_kick": -0.5}, {"kick_eV": 18.8, "outcome": "no damage: the crystal healed", "farthest_move_of_the_struck_atom_Å": 2.78, "most_kinetic_energy_of_another_atom_eV": 7.2, "fs": 263, "steps": 92, "drift_in_energy_as_percent_of_the_kick": -0.2}, {"kick_eV": 20.6, "outcome": "damage (empty sites: 1 Si; atoms between sites or sharing one: 1 Si)", "farthest_move_of_the_struck_atom_Å": 2.86, "most_kinetic_energy_of_another_atom_eV": 7.8, "fs": 673, "steps": 167, "drift_in_energy_as_percent_of_the_kick": -0.3}], "course_of_the_weakest_damaging_kick_in_r²SCAN": {"kick_eV": 20.6, "columns": ["fs", "the struck atom's distance from its site, Å", "its kinetic energy, eV", "the cell's potential energy, eV"], "rows": [[3.82, 0.45, 18.85, 1.72], [4.8, 0.56, 17.72, 2.8], [8.02, 0.89, 12.46, 7.25], [12.01, 1.2, 7.71, 8.09], [16.74, 1.48, 6.9, 5.67], [24.54, 1.91, 5.72, 7.33], [36.37, 2.53, 3.53, 10.56], [56.44, 2.85, 0.13, 14.5], [83.03, 2.78, 0.16, 17.11]], "highest_potential_energy": {"eV": 17.77, "as_percent_of_the_kick": 86, "fs": 102.9, "the_struck_atom's_distance_from_its_site_Å": 2.83}, "most_kinetic_energy_of_another_atom": {"element": "Si", "eV": 7.83, "fs": 18.3}, "closest_approaches_Å": {"Si–Si": 1.65}, "error_of_the_PAW_files_for_two_free_atoms_that_close_as_percent_of_the_kick": {"Si–Si": -0.3}}, "what_it_leaves_in_r²SCAN": {"kick_eV": 20.6, "the_struck_atom_ends": "on its own site, 0.3 Å from its start", "empty_sites": [{"element": "Si", "from_the_struck_atom's_site_Å": 2.36}], "atoms_out_of_place": 1, "those_atoms": [{"atom": "another Si (number 19)", "moved_Å": 4.66, "nearest_site": "Si", "from_that_site_Å": 2.29, "from_the_nearest_empty_site_or_its_periodic_image_Å": 4.66, "neighbours_Å": [["Si", 2.4], ["Si", 2.4], ["Si", 2.42], ["Si", 2.47], ["Si", 2.71], ["Si", 2.74]]}], "atoms_that_took_a_like_atom's_site": 0}, "energies_by_method": {"about": "Single points in VASP, without spin, on the r²SCAN structures from the kick of 20.6 eV, each less the perfect cell's energy in the same method. They show how far the methods agree on the energies behind the threshold, and aren't thresholds themselves.", "potential_energy_of_its_highest_frame": {"r²SCAN": {"eV": 17.77}, "PBEsol": {"eV": 14.99, "percent_over_r²SCAN": -15.7}, "RPBE": {"eV": 16.0, "percent_over_r²SCAN": -10.0}, "HSE06": {"eV": 18.32, "percent_over_r²SCAN": 3.1}, "with_other_settings": {"r²SCAN on four k-points": {"eV": 17.67, "percent_over_r²SCAN": -0.6}}, "the_methods_agree_on_its_sign": true}}, "projectiles_from_r²SCAN's_threshold_for_any_damage": {"about": "The least energy with which each could hand a free atom of this element 19.7 eV, in one head-on collision. These aren't a real ion's thresholds: it loses energy on its way in and pushes on several atoms at once, but in a compound can hand on more by way of another element's atom.", "ions_eV": {"H": 147.0, "He": 45.1, "B": 24.5, "F": 20.5, "Ar": 20.3, "As": 24.8, "Xe": 33.9}, "electron_keV": 209.0}, "structures": {"about": "Lengths are in Å, positions are Cartesian, and atoms are counted from 0.", "primitive_cell": {"symbols": ["Si", "Si"], "cell": [[0.0, 2.72, 2.72], [2.72, 0.0, 2.72], [2.72, 2.72, 0.0]], "positions": [[4.0801, 4.0801, 4.0801], [0.0, 0.0, 0.0]]}, "struck_atom_of_the_primitive_cell": 0, "supercell_in_primitive_vectors": [[-5, 2, 2], [-2, 5, -1], [-1, -2, -2]], "struck_atom_of_the_supercell": {"number": 0, "starts_at": [12.24, -17.68, -4.08]}, "supercell_after_the_kick_of_20.6_eV": {"symbols": ["Si", "Si", "Si", "Si", "Si", "Si", "Si", "Si", "Si", "Si", "Si", "Si", "Si", "Si", "Si", "Si", "Si", "Si", "Si", "Si", "Si", "Si", "Si", "Si", "Si", "Si", "Si", "Si", "Si", "Si", "Si", "Si", "Si", "Si", "Si", "Si", "Si", "Si", "Si", "Si", "Si", "Si", "Si", "Si", "Si", "Si", "Si", "Si", "Si", "Si", "Si", "Si", "Si", "Si", "Si", "Si", "Si", "Si", "Si", "Si", "Si", "Si", "Si", "Si", "Si", "Si", "Si", "Si", "Si", "Si", "Si", "Si", "Si", "Si", "Si", "Si", "Si", "Si", "Si", "Si", "Si", "Si", "Si", "Si", "Si", "Si", "Si", "Si", "Si", "Si", "Si", "Si", "Si", "Si", "Si", "Si", "Si", "Si", "Si", "Si", "Si", "Si", "Si", "Si", "Si", "Si", "Si", "Si", "Si", "Si", "Si", "Si", "Si", "Si", "Si", "Si", "Si", "Si", "Si", "Si", "Si", "Si", "Si", "Si", "Si", "Si", "Si", "Si", "Si", "Si", "Si", "Si", "Si", "Si", "Si", "Si", "Si", "Si", "Si", "Si", "Si", "Si", "Si", "Si"], "cell": [[10.8802, -8.1601, -8.1601], [10.8802, -8.1601, 8.1601], [-10.8802, -8.1601, -8.1601]], "positions": [[12.49, -17.59, -3.91], [8.24, -21.86, -8.26], [17.65, -15.11, -1.48], [13.58, -19.13, -5.45], [6.68, -12.13, -9.48], [2.71, -16.32, -13.61], [9.52, -12.23, -6.81], [5.53, -16.28, -10.93], [9.6, -15.0, -4.07], [5.45, -19.04, -8.17], [12.25, -12.26, -4.16], [8.18, -16.33, -8.12], [12.73, -15.24, -1.4], [8.22, -19.05, -5.42], [14.94, -12.28, -1.42], [11.0, -16.49, -5.35], [17.68, -9.51, -1.37], [13.57, -13.67, -5.52], [17.75, -12.3, 1.32], [16.29, -13.68, 0.01], [20.45, -9.59, 1.37], [16.32, -13.63, -2.96], [3.47, -9.13, -9.63], [0.04, -13.58, -13.65], [6.78, -9.54, -6.81], [2.66, -13.59, -10.79], [9.54, -6.79, -6.76], [5.22, -10.77, -10.84], [6.82, -12.23, -4.06], [2.74, -16.35, -8.17], [9.53, -9.52, -4.09], [5.47, -13.56, -8.12], [12.24, -6.78, -4.09], [8.15, -10.89, -8.21], [9.7, -12.38, -1.42], [5.46, -16.31, -5.41], [12.21, -9.51, -1.35], [8.21, -13.56, -5.38], [15.03, -6.82, -1.33], [10.86, -10.84, -5.43], [12.22, -12.3, 1.37], [8.18, -16.28, -2.73], [14.96, -9.51, 1.38], [11.18, -13.81, -2.72], [17.74, -6.77, 1.43], [13.55, -10.84, -2.71], [17.73, -9.52, 4.09], [13.58, -13.64, 0.05], [1.3, -9.6, -6.66], [-2.65, -13.56, -10.9], [4.12, -6.95, -6.72], [0.02, -10.82, -10.92], [4.04, -9.49, -4.01], [-0.03, -13.63, -8.2], [6.84, -6.8, -4.04], [2.6, -10.95, -8.18], [9.63, -4.04, -4.09], [5.27, -8.35, -8.22], [6.89, -9.55, -1.33], [2.71, -13.6, -5.49], [9.49, -6.82, -1.36], [5.44, -10.84, -5.41], [12.1, -4.09, -1.38], [8.18, -8.18, -5.42], [6.8, -12.26, 1.34], [2.72, -16.3, -2.74], [9.45, -9.49, 1.42], [5.44, -13.59, -2.71], [12.25, -6.84, 1.33], [8.27, -10.95, -2.72], [14.96, -4.08, 1.35], [10.87, -8.16, -2.73], [12.21, -9.47, 4.08], [8.26, -13.59, -0.01], [14.95, -6.78, 4.07], [10.87, -10.91, 0.02], [17.74, -6.78, 6.82], [13.56, -10.88, 2.71], [-1.25, -6.87, -6.91], [-5.42, -10.86, -10.88], [1.25, -6.72, -4.05], [-2.69, -10.79, -8.15], [4.08, -4.05, -4.07], [0.14, -8.27, -8.22], [1.4, -9.49, -1.37], [-2.7, -13.64, -5.52], [4.12, -6.82, -1.33], [-0.03, -10.92, -5.32], [6.84, -4.03, -1.37], [2.6, -8.15, -5.37], [9.58, -1.38, -1.46], [5.47, -5.46, -5.41], [4.02, -9.54, 1.35], [0.0, -13.63, -2.69], [6.79, -6.8, 1.39], [2.71, -10.89, -2.69], [9.5, -4.07, 1.36], [5.5, -8.17, -2.68], [6.54, -9.53, 4.08], [2.77, -13.63, -0.02], [9.5, -6.76, 4.03], [5.49, -10.88, -0.04], [12.25, -4.14, 4.13], [8.17, -8.09, 0.02], [12.26, -6.81, 6.81], [7.97, -10.8, 2.78], [14.97, -4.03, 6.81], [10.86, -8.13, 2.72], [-1.46, -3.93, -4.07], [-5.43, -8.13, -8.12], [-1.44, -6.77, -1.37], [-5.53, -10.89, -5.48], [1.33, -4.06, -1.39], [-2.63, -8.16, -5.49], [4.09, -1.32, -1.38], [-0.08, -5.42, -5.46], [1.26, -6.82, 1.32], [-2.77, -10.91, -2.77], [4.03, -4.11, 1.26], [-0.04, -8.17, -2.69], [6.79, -1.33, 1.4], [2.74, -5.44, -2.7], [3.81, -6.88, 4.14], [0.01, -10.88, -0.03], [6.84, -4.08, 3.96], [2.65, -8.1, -0.02], [9.48, -1.37, 4.12], [5.49, -5.44, 0.02], [9.52, -4.07, 6.72], [5.25, -8.05, 2.76], [12.32, -4.06, 9.52], [8.1, -8.25, 5.34], [-1.36, -1.31, -1.34], [-5.49, -5.44, -5.42], [1.35, -1.35, 1.35], [-2.82, -5.33, -2.64], [4.07, 1.36, 1.39], [0.01, -2.64, -2.68], [4.04, -1.33, 4.11], [-0.03, -5.45, -0.03], [6.87, 1.4, 4.03], [2.7, -2.7, -0.05], [3.96, 4.08, 4.09], [0.01, 0.04, 0.02]]}}, "run_times": ["r²SCAN relaxation of the crystal's own cell in VASP (2 atoms): 25 s on 16 vCPUs (AMD EPYC).", "r²SCAN relaxation in VASP (144 atoms): 186 s on 32 vCPUs (AMD EPYC).", "a leg of a r²SCAN trajectory in VASP, 9 runs (144 atoms): 257 to 3,639 s each on 32 vCPUs (AMD EPYC, Intel Xeon).", "single points in VASP (r²SCAN, PBEsol, RPBE), 2 runs (144 atoms): 108 to 143 s each on 32 vCPUs (Intel Xeon).", "single point in VASP (r²SCAN), 2 runs (144 atoms): 184 to 263 s each on 32 vCPUs (AMD EPYC, Intel Xeon).", "single points in VASP (r²SCAN, HSE06), 2 runs (144 atoms): 1,165 to 1,282 s each on 32 vCPUs (AMD EPYC).", "r²SCAN single point in VASP, with Bader's charges by critic2 (144 atoms): 74 s on 32 vCPUs (AMD EPYC)."]}